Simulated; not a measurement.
{"material": "amorphous SiO₂/largely crystalline HfO₂ with an oxide layer of V, at 3.6×10¹⁴ cations/cm²", "family": "thinner and thicker dipole layers between amorphous silica and largely crystalline hafnia", "design": {"dopant": "V", "codopant": null, "share": 50, "cations": 4}, "added_cations_1e14_per_cm2": {"V": 3.63}, "method": "Learned potentials made this structure. NEP89 quenched the two films, and PET-MAD relaxed them, and then, with every mass set to 25 u, melted the middle of the stack at 5000 K, held it at 3200 K for 4.5 ps, cooled it to 1400 K in 9 ps and then to 100 K, and relaxed it. r²SCAN in our DFT code at 500 eV (PAW, Γ point, dipole correction) then relaxed it for up to 12 steps, towards 0.12 eV/Å. Atoms tagged 0 stayed where the potentials put them, and those tagged 2 moved as one body. The undoped stacks' and crystalline oxides' values were calculated beforehand in our DFT code, with the same PAW files. A threshold shift is the vacuum step of a blank, which is the same stack with a layer of HfO₂, less this stack's. The blank's layer has as many cations as this one. What HSE06 adds to the blank is taken from a blank with eight. No cell was tested for whether bonds still join the silica to the hafnia.", "check_against_measurements": {"summary": "At these doses this method failed its check, on La, Al and Y. With 4 cations their shifts from the blank were 0.165 V off (root mean square), where predicting no shift gives 0.166, and with 12 they were 0.37 V off, against 0.29. From the stack with no layer, which wasn't the check's zero, they were 0.05 and 0.20 V off. At both doses the three came out in the measured order, and differences between them were 0.04 and 0.31 V off, against 0.26 and 0.47 for predicting none. The measured values were interpolated or scaled from other doses. The other elements, and the gap, thickness and energy, are unchecked.", "properties": {}}, "limits": "There is no silicon channel, gate metal or fixed charge, and the layer was put at the interface by hand. The potentials have no explicit long-range electrostatics. PET-MAD's energies favour large dipoles more than r²SCAN's do, so it probably exaggerates differences between layers. The slab's free faces can set its gap. The melt's height is fixed by an assumed volume for each oxide, which the added thickness mostly repeats.", "zero_of_the_shifts": "The blank only adds HfO₂ to HfO₂, which should shift nothing, yet its vacuum step lies 0.21 ± 0.05 V from that of the stack with no layer, for an unknown cause. So the zero of these shifts is unsure by about that much, and those from the blank were mostly more negative than the measured ones. This layer's mean shift is negative from the blank and positive from the stack with no layer, so the calculation doesn't show which way it moves a threshold.", "cells": 127, "threshold_shift_V": {"mean": -0.183, "standard_error": 0.064}, "added_thickness_angstrom": {"mean": 1.88, "standard_error": 0.025}, "slab_gap_r2SCAN_plus_HSE06_opening_eV": {"mean": 3.191, "standard_error": 0.056}, "energy_per_cation_from_crystalline_oxide_eV": {"mean": -0.175, "standard_error": 0.064}, "single_cells_shifts_V": [-1.36, 0.73, -0.01, 0.53, 0.33, 0.1, -0.56, 0.04, -1.52, -0.81, 0.38, 1.08, -1.09, -1.12, -0.43, -1.05, -0.77, -0.79, -0.11, 0.14, 0.62, -1.58, 0.13, 0.17, -0.44, 0.2, -0.94, 0.34, -0.05, 0.01, -0.96, -1.35, -0.55, 0.15, 0.59, 0.17, 0.04, 1.01, -1.17, 1.74, 0.97, -1.18, -1.18, -0.04, -0.33, -0.06, -0.66, -0.1, 0.56, -1.37, -1.18, -0.68, 0.34, 0.49, -1.37, 0.5, -0.4, -1.14, 0.76, -0.92, 0.04, 0.37, 0.44, 0.26, -0.7, 0.7, -0.23, 0.46, -0.5, 0.52, -0.24, 1.57, -0.6, -0.34, -0.78, 1.0, -0.43, -0.41, -0.48, -0.69, -0.74, -0.36, 0.54, 0.83, -1.94, -0.57, -1.18, -0.37, -0.79, -0.31, 0.15, 0.56, 0.79, -0.25, -0.7, -0.81, -0.32, -1.04, 0.18, -0.11, -0.37, -0.07, 1.55, -0.55, -1.24, 0.51, -0.51, -0.07, -0.77, -0.53, -0.48, -0.17, 0.23, 0.07, 0.59, -0.17, -0.15, 0.6, 0.82, 0.53, -0.23, -0.82, 0.96, -1.5, -0.16, 0.37, -0.04], "report": "Means over 127 cells, each ± its standard error. Learned potentials melted, quenched and relaxed them, and r²SCAN relaxed their middles further.\nLeft out: 1 because the gap was under 0.2 eV.\nThreshold shift from the blank: −0.18 ± 0.06 V. Single cells scatter by 0.72 V, with quartiles of −0.70, −0.17 and +0.36 V.\nThat is a dipole of −0.13 ± 0.05 D for each added cation, counted positive where the hafnia's side is positive.\nFrom the stack with no layer, the shift would be +0.03 ± 0.07 V. At this dose that zero came nearer the measurements, on the three elements that were compared. The two zeros give opposite signs here.\nFormal ionic charges on the same atoms, with no electronic screening, would give −0.72 ± 0.37 V from the blank.\nIn 4 of the cells, HSE06 at fixed atoms moves the shift by −0.02 ± 0.03 V. That isn't included.\nNo measured shift was compared for V.\nV: effective coordination number 3.8, with V–O bonds of 1.72 Å. Of its oxygens, 22% also bind Si and 66% Hf. Its depths have a standard deviation of 1.6 Å.\nAgainst the stack with no layer, Si–O–Si bridges change by +0.3 ± 0.2 a cell, and oxygens on just one Si by −0.4 ± 0.4. Against the blank, whose HfO₂ itself opens about two bridges, they change by +1.8 ± 0.2 and −3.5 ± 0.4.\nThickness added to the stack with no layer: +1.88 ± 0.03 Å. The melt was held 1.69 Å taller, by an assumed 46.7 Å³ for each added cation with its oxygen, so this thickness mostly repeats an input.\nGap of the whole slab: 3.19 ± 0.06 eV, against 5.13 in the blank. It is r²SCAN's mean of 2.02 eV, plus the 1.17 eV that HSE06 adds in 4 of the cells.\nIn r²SCAN the highest filled state lies 95% on O, with 50% in the two unmelted outer layers. In r²SCAN the lowest empty state lies 72% on V, 25% on O, with 1% in the two unmelted outer layers. A state's shares are as our DFT code divides it among the atoms, and another division would give other shares.\nEnergy to take in a cation from V₂O₅ (space group 59, relaxed in r²SCAN in VASP): −0.17 ± 0.06 eV. It includes what the fast quench leaves in the glass.\nThe blank's layer has as many cations as this one. What HSE06 adds to the blank is taken from a blank with eight. No cell was tested for whether bonds still join the silica to the hafnia.\nr²SCAN's root mean square force on the melted atoms was 0.18 eV/Å before it relaxed them. The largest force left in a cell has a median of 0.10 eV/Å, and is at most 1.18.", "run_times": ["melt and quench of 2 cells with the learned potential PET-MAD, 64 runs (158 atoms): 4,164 to 5,514 s each on 4 vCPUs (AMD EPYC).", "r²SCAN relaxation in our DFT code, 128 runs (158 atoms): 107 to 878 s each on 16 vCPUs (AMD EPYC, Intel Xeon).", "HSE06 single point in our DFT code, 4 runs (158 atoms): 490 to 1,251 s each on 16 vCPUs (AMD EPYC, Intel Xeon)."]}